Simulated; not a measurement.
{"formula": "La2ScSb3", "space_group": "C2/m", "property": "band gap", "method": {"name": "HSE06, without phonons or spin–orbit coupling, but for the values that name the coupling", "program": "dft", "known_error": "In our tests HSE06 closed several narrow gaps, of up to 0.3 eV, and an optical one of 0.75 eV. A zero can also be false where the real crystal has a lower symmetry."}, "values": {"band_gap_eV": 0.0, "band_gap_with_spin_orbit_eV": 0.0}, "structure": {"cell": {"a": 7.745, "b": 13.417, "c": 7.73, "beta": 109.65}, "sites": [["La", "2a", 0, 0, 0], ["La", "2d", 0, 0.5, 0.5], ["La", "4g", 0, 0.3379, 0], ["Sc", "4h", 0, 0.1683, 0.5], ["Sb", "4i", 0.2268, 0, 0.7277], ["Sb", "8j", 0.248, 0.1742, 0.2669]], "relaxed_in": "r²SCAN+rVV10", "starting_structure": "a calculated one from the Alexandria database"}, "ground_state": {"method": "r²SCAN+rVV10", "program": "dft", "energy_above_hull_meV_per_atom": 49, "band_gap_eV": 0.0, "band_gap_with_spin_orbit_eV": 0.0, "magnetic_order": "none"}, "notes_on_the_results": {"notes": ["The valence and conduction bands overlap, by at least 0.67 eV.", "When HSE06 is made self-consistent with spin–orbit coupling, any gap is still under 0.05 eV."]}, "run_times": {"this_property": ["HSE06 single point with band energies (12 atoms, 36 k-points, bands at 3 k-points): 35 s on 16 vCPUs (AMD EPYC).", "HSE06+SOC single point (12 atoms, 36 k-points): 4.3 min on 16 vCPUs (AMD EPYC).", "Together these used 78 vCPU-minutes."]}}